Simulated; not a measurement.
{"formula": "RbMgPO4", "space_group": "Pnma", "property": "spin–orbit splittings at the band edges", "method": {"name": "r²SCAN with spin–orbit coupling", "program": "dft", "known_error": "In our tests on 11 semiconductors with no atom heavier than tellurium, r²SCAN's split-off energies were typically 5% under the measured ones (in Carrier and Wei, arXiv:cond-mat/0403409), while its gaps are usually too narrow, and its spin splittings have had only one test against measurement (Sakano et al., arXiv:1205.3005)."}, "notes": ["The bands, and so the gap, were made self-consistent with spin–orbit coupling, with no atom moved.", "The crystal has an inversion, which with time reversal keeps every level twofold, so no band's spins are split.", "The remaining notes are on the crystal's structure and ground state.", "A real form can lie above another if it is made at high pressure or temperature. DFT can also misrank two forms, as r²SCAN puts rutile above anatase, and hcp Co above bcc.", "The gap in r²SCAN is typically 20 to 30% too narrow, by our tests."], "caution": "The crystal's structure or ground state is in some doubt; see the notes after the results.", "values": {"r²SCAN_gap_without_the_coupling_eV": 4.94, "r²SCAN_gap_with_the_coupling_eV": 4.94, "valence_top_at": "Γ", "conduction_bottom_at": "Γ", "valence_spin_splitting_meV": 0, "valence_spin_splitting_coefficient_α_eV_Å": 0, "conduction_spin_splitting_meV": 0, "conduction_spin_splitting_coefficient_α_eV_Å": 0}, "structure": {"cell": {"a": 8.652, "b": 5.536, "c": 9.628}, "sites": [["Rb", "4c", 0.0269, 0.25, 0.1825], ["Mg", "4c", 0.33, 0.25, 0.8971], ["P", "4c", 0.2232, 0.25, 0.56], ["O", "4c", 0.0487, 0.25, 0.5812], ["O", "4c", 0.3091, 0.25, 0.6992], ["O", "8d", 0.2262, 0.5247, -0.023]], "relaxed_in": "r²SCAN", "starting_structure": "a calculated one from the Materials Project"}, "ground_state": {"method": "r²SCAN", "program": "dft", "energy_above_hull_meV_per_atom": 13, "magnetic_order": "none"}, "notes_on_the_results": {"notes": ["Without the coupling, neither edge is a threefold level that lies clear of the other bands, so no split-off energy is given.", "The remaining notes are on the crystal's structure and ground state.", "The crystal's relaxation moved far from the starting structure.", "The crystal lies 13 meV per atom above another structure of this formula, one from the Materials Project in space group Pna2_1."]}, "run_times": {"this_property": ["r²SCAN+SOC single point with band energies (28 atoms, 24 k-points, with a search for the band edges over many further k-points): 25 s on 16 vCPUs (AMD EPYC)."]}}